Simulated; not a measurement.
{"formula": "LaAu10Zn2", "space_group": "Fmmm", "property": "plasma frequency and Fermi velocity", "method": {"name": "r²SCAN", "program": "The DFT code and BoltzTraP2 26.3.1", "known_error": "In our tests on 28 metals, its plasma frequencies missed the measured ones by 13% in the median and were mostly too high, most of all in the magnets Fe and FeSn, at 1.7 and 2.6 times the measured."}, "notes": ["BoltzTraP2 interpolated the bands from 1057 irreducible k-points. The sums over the Fermi surface are at 300 K, without spin–orbit coupling. The plasma frequency is Drude's, unscreened. All electrons are taken to have one mean free path λ, which isn't calculated. Correlations that make electrons heavier are left out."], "values": {"plasma_frequency_eV": 4.19, "rms_fermi_velocity_1e5_m_per_s": 6.48, "resistivity_times_mean_free_path_1e-16_ohm_m2": 19.4, "lowest_plasma_frequency_eV": 3.85, "highest_plasma_frequency_eV": 4.47, "resistivity_times_mean_free_path_along_best_axis_1e-16_ohm_m2": 17.8, "resistivity_times_mean_free_path_along_worst_axis_1e-16_ohm_m2": 21.7}, "structure": {"cell": {"a": 5.489, "b": 13.005, "c": 13.58}, "sites": [["La", "4a", 0, 0, 0], ["Au", "8e", 0.25, 0.25, 0], ["Au", "16m", 0, 0.1068, 0.3857], ["Au", "16m", 0, 0.1639, 0.1754], ["Zn", "8d", 0.25, 0, 0.25]], "relaxed_in": "r²SCAN", "starting_structure": "a calculated one from the Alexandria database"}, "ground_state": {"method": "r²SCAN", "program": "dft", "energy_above_hull_meV_per_atom": 21, "magnetic_order": "none"}, "notes_on_the_results": {"notes": ["The plasma frequency is 4.47 eV along c, 4.24 along b and 3.85 along a, with a root mean square of 4.19. On their own k-mesh, these sums have 0.30 states per eV and atom at the Fermi level.", "The resistivity times λ is 17.8 × 10⁻¹⁶ Ω m² along c, 19.2 along b and 21.7 along a, with a harmonic mean of 19.4."]}, "run_times": {"this_property": ["r²SCAN single point with band energies, 8 runs (13 atoms, 180 k-points): from 10 s (bands at 69 k-points) to 38 s (bands at 320 k-points) on 16 vCPUs (AMD EPYC), summing to 3.7 min.", "BoltzTraP2, band interpolation and Boltzmann transport, 4 runs (13 atoms): from 7 s (5 bands, 69 irreducible k-points) to 18 s (6 bands, 1,057 irreducible k-points) on 4 vCPUs (AMD EPYC), summing to 45 s.", "Together these used 62 vCPU-minutes."]}}